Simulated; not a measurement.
{"formula": "La2Fe2In", "space_group": "Immm", "property": "magnetic moments under pressure", "method": {"name": "r²SCAN, from cells of slightly less and more volume with the shape and atoms relaxed, at 0 K", "program": "dft", "known_error": "In our tests of r²SCAN on three strongly magnetic metals, the net moment's fall with pressure was within 12% of the measured one in two of them, but three times too small in YFe₂, and in 29 crystals whose d ln m/d ln V was 1 or more, another meta-GGA found no magnetic order in half, and typically differed by a factor of two in the rest."}, "notes": ["The remaining notes are on the crystal's structure and ground state.", "r²SCAN puts the magnetic metals Cr, Fe and Co too low in energy beside many of their compounds, so one that has been made can seem unstable, most of all where that element is among its competing phases.", "r²SCAN can give a metal moments that are too large, or that the real one lacks, and can choose the wrong order."], "caution": "The crystal's structure or ground state is in some doubt; see the notes after the results.", "values": {"log_moment_slope_with_log_volume": 0.8, "hydrostatic_bulk_modulus_GPa": 55.9}, "structure": {"cell": {"a": 4.487, "b": 5.752, "c": 9.386}, "sites": [["La", "4i", 0, 0, 0.3004], ["Fe", "4g", 0, 0.2829, 0], ["In", "2b", 0, 0.5, 0.5]], "relaxed_in": "r²SCAN", "starting_structure": "a guess, made by putting other elements into a known structure and scaling its cell"}, "ground_state": {"method": "r²SCAN", "program": "dft", "energy_above_hull_meV_per_atom": 267, "magnetic_order": "antiferromagnetic"}, "notes_on_the_results": {"notes": ["With 2% less and more volume (steps of 0.02 in ln V), and the shape and atoms relaxed, in the same magnetic order, the pressure changes by +1.16 and −1.08 GPa, which is a bulk modulus of 55.9 GPa. Each 1% of volume changes a by 0.22%, b by 0.33% and c by 0.45%.", "The integral of the spin density's size, which is 1.44 μB per atom, changes by −1.63% when squeezed and by +1.57% when stretched, so d ln m/d ln V is 0.80.", "The remaining notes are on the crystal's structure and ground state.", "Another structure of this formula, one built by analogy with a form of La₂Ni₂In, in space group Pbam, lies 23 meV per atom below the crystal.", "In its magnetic order, a distortion strains the crystal by up to 0.6%, which is averaged out in the structure that is given."]}, "run_times": {"this_property": ["r²SCAN relaxation in a fixed cell, 7 runs (10 atoms, 384 k-points, spin-polarised): from 28 s (1 step) to 51 s (3 steps) on 16 vCPUs (AMD EPYC), summing to 4.5 min."]}}